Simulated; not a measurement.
{"formula": "Co2GeF8", "space_group": "P-1", "property": "altermagnetism and spin splitting", "method": {"name": "r²SCAN+U (U = 2.3 eV on Co)", "program": "dft", "known_error": "Its classing of a given order agreed with a second analysis for all 137 antiferromagnets in our tests, so it is as sure as the calculated order and structure."}, "notes": ["In the calculated order, spins are opposed in all of the Co–Co pairs at 3.05 Å and in none at 3.09 Å. The real crystal's pattern can be another.", "The remaining notes are on the crystal's structure and ground state.", "The crystal's structure is within 0.1 Å of space group C2/m.", "In our tests on five chlorides and bromides, the gap in r²SCAN with a U was up to 1.5 eV too narrow. We have tested no fluoride, whose gap may be several eV too narrow.", "r²SCAN+U can choose the wrong magnetic order, or give one to a crystal that really has none.", "With a U, an order of the d orbitals can distort a crystal far more than it really does."], "values": {"is_altermagnet": false, "largest_spin_moment_within_a_sphere_μB": 2.63}, "structure": {"cell": {"a": 4.255, "b": 5.566, "c": 5.596, "alpha": 73.04, "beta": 88.71, "gamma": 88.12}, "sites": [["Co", "2i", 0.2553, 0.3744, 0.3792], ["Ge", "1a", 0, 0, 0], ["F", "2i", 0.2205, 0.0938, 0.7097], ["F", "2i", 0.2275, 0.7107, 0.0979], ["F", "2i", 0.2562, 0.6003, 0.604], ["F", "2i", 0.2591, 0.1576, 0.1504]], "relaxed_in": "r²SCAN+U (U = 2.3 eV on Co)", "starting_structure": "a calculated one from the Alexandria database"}, "ground_state": {"method": "r²SCAN+U", "program": "dft", "energy_above_hull_meV_per_atom": 68, "magnetic_order": "antiferromagnetic"}, "notes_on_the_results": {"notes": ["It isn't an altermagnet, since a translation takes one spin's atoms to the other's, which makes the two spins' bands the same at every k-point. None of the orders that were searched is one.", "The remaining notes are on the crystal's structure and ground state.", "The crystal's relaxation began in space group C2/m with 11 atoms in the primitive cell, and didn't keep that symmetry."]}}